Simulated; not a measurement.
{"formula": "InGeS3", "space_group": "P-31m", "property": "relaxed structure and formation energy", "method": {"name": "r²SCAN+rVV10", "program": "dft", "known_error": "On layered crystals in our tests, it missed measured formation enthalpies by 0.08 eV per atom and volumes by 1.9% on average. Its competing phases and elements may have used one too. Put on one zero, their energies agreed within 0.13 meV per atom in nine of ten, but about one magnetic run in fifty ended in another state."}, "notes": ["A learned potential took the relaxation's first steps, and DFT finished it. No distortion of lower symmetry was looked for, except any that an order of spins or orbitals brings, so the crystal may be unstable against one.", "The hull is built from a list of measured and predicted phases of these elements, in the same method. Most of those were relaxed by a learned potential and then loosely by DFT, which in a few left the potential's cell as it was.", "The formation energy is relative to fcc In, diamond Ge and orthorhombic S₈.", "The gap in r²SCAN+rVV10 is typically 20 to 30% too narrow, by our tests."], "structure": {"cell": {"a": 6.298, "c": 6.549}, "sites": [["In", "2c", "1/3", "2/3", 0], ["Ge", "2e", 0, 0, 0.1782], ["S", "6k", 0.3433, 0, 0.2581]], "relaxed_in": "r²SCAN+rVV10", "before_relaxation": {"source": "a calculated one from the Alexandria database", "space_group": "P-31m", "cell": {"a": 6.368, "c": 7.243}, "sites": [["In", "2c", "1/3", "2/3", 0], ["Ge", "2e", 0, 0, 0.1631], ["S", "6k", 0.3431, 0, 0.2361]]}}, "values": {"formation_energy_eV_per_atom": -0.568, "energy_above_hull_meV_per_atom": 6, "cohesive_energy_eV_per_atom": 3.76, "band_gap_eV": 1.44, "gap_is_direct": false, "least_direct_gap_eV": 2.13, "density_g_per_cm3": 4.19, "volume_Å3_per_atom": 22.49, "magnetic_order": "none", "dimensions_of_bonding": 2, "is_polar": false, "nearest_neighbours_Å": {"Ge–S": 2.22, "In–S": 2.67}, "neighbours": {"In": "6 S at 2.67 Å [InS₆ octahedron, angles 84 to 97°]", "Ge": "3 S at 2.22 Å and 1 Ge at 2.33 Å [GeS₃, with angles of 115°]", "S": "1 Ge at 2.22 Å and 2 In at 2.67 Å"}, "shortest_distances_of_other_pairs_Å": {"In–In": 3.64, "In–Ge": 3.82}, "lowest_mixture_of_other_formulas": [{"formula": "In2S3", "space_group": "I4_1/amd", "share_of_atoms": 0.5, "formation_energy_eV_per_atom": -0.772, "structure_is_from": "the Materials Project"}, {"formula": "GeS2", "space_group": "I-42d", "share_of_atoms": 0.45, "formation_energy_eV_per_atom": -0.399, "structure_is_from": "the Materials Project"}, {"formula": "Ge", "share_of_atoms": 0.05}], "energy_above_that_mixture_meV_per_atom": -2}, "notes_on_the_results": {"notes": ["Through its 6 S, In shares edges with 3 In, and corners with 6 Ge. Through its 3 S, Ge shares corners with 6 In.", "The strongest bonds, judged by their lengths, form layers, and the shortest contact between those is S–S at 3.73 Å.", "The crystal lies 6 meV per atom above another structure of this formula, one from our own calculations in space group R-3. That structure has a formation energy of −0.574 eV per atom and 22.3 Å³ per atom, and is listed with 10 atoms in its primitive cell. On its own mesh of k-points, that structure's gap is 1.5 eV in r²SCAN+rVV10.", "No moments survive from a start with parallel spins.", "The band gap is indirect, from a point near k = (0.33, 0.24, 0.14) to Γ. The least direct gap lies at Γ. Here k is in the reciprocal axes of the conventional cell."]}, "run_times": {"relaxation_and_ground_state": ["The learned potential PET-MAD, first guess at the structure, which DFT may not use (10 atoms): 9 s on 4 vCPUs (Intel Xeon).", "r²SCAN+rVV10 single point (10 atoms, 4×4×4 k-mesh, spin-polarised): 12 s on 4 vCPUs (Intel Xeon 6975P-C).", "r²SCAN+rVV10 relaxation, 2 runs (10 atoms): 9 s (4×4×4 k-mesh, 7 steps) and 11 s (192 k-points, 2 steps) on 4 vCPUs.", "r²SCAN+rVV10 single point with band energies (10 atoms, 4×4×4 k-mesh, bands at 63 k-points): 6 s on 16 vCPUs (AMD EPYC).", "r²SCAN+rVV10 single point with band energies (10 atoms, 4×4×4 k-mesh, bands at 15 k-points): 7 s on 4 vCPUs (AMD EPYC).", "Together these used 4.8 vCPU-minutes."]}}